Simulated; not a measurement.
{"formula": "ZrCoSi", "space_group": "Pnma", "property": "magnetic ground state among collinear orders", "method": {"name": "r²SCAN", "program": "dft", "known_error": "On metals of V to Ni other than oxides and halides in our tests, it told rightly whether a magnet has a net moment or is an antiferromagnet in 82 of 96, made strong magnets' net moments 14% too large on average, and gave moments to 13 of 22 that have no magnetic order."}, "notes": ["The moments are spins alone, and a site's is that within a sphere whose radius is about 0.4 of its atom's shortest bond.", "The polarisation is averaged over about 0.1 eV.", "Moments that are too large can reverse the polarisation's sign, as they do in iron.", "In our tests r²SCAN made most magnetic metals' net moments too large, a few by over half. A weak moment can be several times too large, and even a large one may not be real."], "caution": "Some of these results are doubtful; see the notes after them.", "structure": {"cell": {"a": 6.448, "b": 3.896, "c": 7.056}, "sites": [["Zr", "4c", 0.0013, 0.25, 0.1955], ["Co", "4c", 0.1495, 0.25, 0.5658], ["Si", "4c", 0.2854, 0.25, 0.8948]], "relaxed_in": "r²SCAN", "starting_structure": "a calculated one from the Materials Project"}, "values": {"magnetic_order": "ferromagnetic", "kind_of_order_is_decided_in_this_method": false, "net_moment_μB_per_formula_unit": 0.81, "magnetisation_T": 0.21, "site_moments_μB": {"Co": 0.84}, "spin_polarisation_at_fermi_level_percent": 15, "list_of_orders": [{"order": "parallel spins", "energy_meV_per_magnetic_atom": 0}, {"order": "spins opposed in none of the Co–Co pairs at 2.89 Å, all at 4.14 Å and all at 5.50 Å", "energy_meV_per_magnetic_atom": 5.7}, {"order": "spins opposed in half of the Co–Co pairs at 2.89 Å, none at 4.14 Å and none at 5.50 Å", "energy_meV_per_magnetic_atom": 10.1}, {"order": "spins opposed in half of the Co–Co pairs at 2.89 Å, none at 4.14 Å and all at 5.50 Å", "energy_meV_per_magnetic_atom": 16.4}, {"order": "spins opposed in all of the Co–Co pairs at 2.89 Å, half at 4.14 Å and half at 5.50 Å (0.6 μB on Co)", "energy_meV_per_magnetic_atom": 33}]}, "ground_state": {"method": "r²SCAN", "program": "dft", "energy_above_hull_meV_per_atom": 0}, "notes_on_the_results": {"notes": ["By their coarse meshes of k-points, the list's energies can be several meV off.", "The magnetic order is undecided, since the lowest states are too close to rank with confidence. One of them has opposed spins and no net moment, and the values are for another.", "This is the lowest state found from 14 collinear starts. The list's distances and energies, per Co, are from rougher runs with fewer k-points, on the structure relaxed from parallel spins. With the two compared states relaxed and with the full k-points, the best other state lies 1.5 meV per Co higher. The list leaves out further states, from +17.5 up."]}}